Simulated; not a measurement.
{"formula": "Sc3MgO", "space_group": "Cm", "property": "magnetic ground state among collinear orders", "method": {"name": "r²SCAN", "program": "dft", "known_error": "On metals with no moment on V to Ni or in an f shell in our tests, it told rightly whether a magnet has a net moment or is an antiferromagnet in 4 of 7, gave moments to 7 of 18 that have no magnetic order, and made weak magnets' moments several times too large. Its competing phases and elements may have used any of our builds. Put on one zero, their energies agreed within 0.13 meV per atom in nine of ten, but about one magnetic run in fifty ended in another state."}, "notes": ["The moments are spins alone, and a site's is that within a sphere whose radius is about 0.4 of its atom's shortest bond.", "A label such as Sc2 counts that element's sites, in the structure's order.", "The polarisation is averaged over about 0.1 eV.", "r²SCAN can give a metal moments that are too large, or that the real one lacks, and can choose the wrong order."], "caution": "Some of these results are doubtful; see the notes after them.", "structure": {"cell": {"a": 10.6, "b": 6.417, "c": 5.928, "beta": 91.14}, "sites": [["Sc", "2a", 0, 0, 0], ["Sc", "2a", 0.2566, 0, 0.6934], ["Sc", "4b", 0.0053, 0.2416, 0.4837], ["Sc", "4b", 0.2609, 0.2532, 0.1989], ["Mg", "2a", 0.5077, 0, 0.0049], ["Mg", "2a", 0.7412, 0, 0.6885], ["O", "2a", 0.0632, 0, 0.6829], ["O", "2a", 0.8934, 0, 0.2998]], "relaxed_in": "r²SCAN", "starting_structure": "a calculated one from the Alexandria database"}, "values": {"magnetic_order": "ferromagnetic", "kind_of_order_is_decided_in_this_method": false, "net_moment_μB_per_formula_unit": 0.21, "magnetisation_T": 0.024, "site_moments_μB": {"Sc2": 0.06}, "spin_polarisation_at_fermi_level_percent": 15, "list_of_orders": [{"order": "parallel spins", "energy_meV_per_magnetic_atom": 0}, {"order": "no moments", "energy_meV_per_magnetic_atom": 28}]}, "ground_state": {"method": "r²SCAN", "program": "dft", "energy_above_hull_meV_per_atom": 86}, "notes_on_the_results": {"notes": ["By their coarse meshes of k-points, the list's energies can be several meV off.", "The crystal lies 86 meV per atom above another structure of this formula, one from OQMD in space group Pm-3m.", "The magnetic order is undecided, since no order with opposed spins was tried. The values are for parallel spins.", "This is the lowest state found from two collinear starts. The list's distances and energies, per magnetic atom, are from rougher runs with fewer k-points, on the structure relaxed from parallel spins. With the two compared states relaxed and with the full k-points, the best other state lies 24 meV per magnetic atom higher. Most of the moment lies outside the spheres of the atoms that count as magnetic, so these energies aren't couplings between those atoms' spins. The atoms that count as magnetic here are 1/6 of the Sc."]}}